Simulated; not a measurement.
{"formula": "MoCo3Ga2", "space_group": "P4/mmm", "property": "magnetic moments under pressure", "method": {"name": "r²SCAN, from cells of slightly less and more volume with the shape and atoms relaxed, at 0 K", "program": "dft", "known_error": "In our tests of r²SCAN on three strongly magnetic metals, the net moment's fall with pressure was within 12% of the measured one in two of them, but three times too small in YFe₂, and in 29 crystals whose d ln m/d ln V was 1 or more, another meta-GGA found no magnetic order in half, and typically differed by a factor of two in the rest."}, "notes": ["The remaining notes are on the crystal's structure and ground state.", "r²SCAN puts the magnetic metals Cr, Fe and Co too low in energy beside many of their compounds, so one that has been made can seem unstable, most of all where that element is among its competing phases.", "r²SCAN can give a metal moments that are too large, or that the real one lacks, and can choose the wrong order."], "values": {"log_moment_slope_with_log_volume": 3.23, "hydrostatic_bulk_modulus_GPa": 170}, "structure": {"cell": {"a": 2.783, "c": 9.476}, "sites": [["Mo", "1a", 0, 0, 0], ["Co", "1d", 0.5, 0.5, 0.5], ["Co", "2h", 0.5, 0.5, 0.1813], ["Ga", "2g", 0, 0, 0.3425]], "relaxed_in": "r²SCAN", "starting_structure": "a calculated one from the Alexandria database"}, "ground_state": {"method": "r²SCAN", "program": "dft", "energy_above_hull_meV_per_atom": 49, "magnetic_order": "antiferromagnetic"}, "notes_on_the_results": {"notes": ["With 2% less and more volume (steps of 0.02 in ln V), and the shape and atoms relaxed, in the same magnetic order, the pressure changes by +3.57 and −3.22 GPa, which is a bulk modulus of 170 GPa. Each 1% of volume changes a by 0.40% and c by 0.21%.", "The integral of the spin density's size, which is 0.63 μB per atom, changes by −6.55% when squeezed and by +6.37% when stretched, so d ln m/d ln V is 3.23."]}, "run_times": {"this_property": ["r²SCAN relaxation in a fixed cell, 7 runs (12 atoms, 675 k-points, spin-polarised): from 18 s (1 step) to 30 s (4 steps) on 16 vCPUs (AMD EPYC), summing to 2.9 min."]}}